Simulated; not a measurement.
{"series": "CNC(CH3)NC* → CNC(CH2)NC* + H* on Rh(111)", "what_changes": "the layer that covers the face", "about": "These values are gathered from the members' own records, and the series may have further members that aren't given here. A pair of members is compared in the methods that have both. The methods disagree on it if two put it in opposite orders, each by more than any stated margin, and it's otherwise too close to tell if one is within that margin. Signs are counted likewise. A percentage is null where the mean size is within the margin. Agreement between methods doesn't show that they're right.", "quantities": [{"quantity": "the top above the reactants, in eV", "methods_and_checks": ["Plane-wave PAW DFT. rev-vdW-DF2 made the structures and vibrations, from starts that learned potentials proposed, and r²SCAN+rVV10, optB88-vdW and RPBE are single points on those structures. optB88-vdW is close kin to rev-vdW-DF2, so their agreement shows little. RPBE has no dispersion, so it binds large fragments too weakly, to the slab and to each other. A star marks what is adsorbed. Energies are electronic, with no zero-point energy unless they say so. PET-MAD ran with D3 dispersion. A covered cell keeps its whole layer, and no barrier to getting through that is counted. Against 15 barriers of small molecules on Ru, Rh, Ir and NiAl, derived from measurements (three are those of functionals that match molecular beams, one of them RPBE), the mean absolute error was 0.41 eV (46% of the mean size) in rev-vdW-DF2, 0.50 (55%) in r²SCAN+rVV10, 0.35 (39%) in optB88-vdW and 0.16 (18%) in RPBE. On average rev-vdW-DF2 put the 7 from the gas 0.56 eV (77%) too low, the 5 splittings on the surface 0.29 eV (31%) too low and the 3 recombinations 0.28 eV (22%) too high. In rev-vdW-DF2, 29 differences between them of over 0.2 eV (0.87 on average) were 58% off, and 86% had the right sign. So rev-vdW-DF2 missed our pass mark (0.2 eV and 25%, with differences under 50% off and 85% right in sign). RPBE met it. Trends between faces are barely tested. No measured case had a halogen, a precursor or a large ligand, or was on Mo or a silicide. That check is of clean faces. Among spectators only two values were checked, water's binding among O on Ru and CO's barrier to burning among O on Rh (with 0.44 of a layer, against the measured 0.5), and the mean absolute error was 0.18 eV (20% of the mean size) in rev-vdW-DF2, 0.33 (37%) in r²SCAN+rVV10, 0.18 (21%) in optB88-vdW and 0.27 (30%) in RPBE. These are too few for a pass."], "members": [{"member": "none", "rev-vdW-DF2": 1.54, "r²SCAN+rVV10": 1.51, "optB88-vdW": 1.58, "RPBE": 1.97}, {"member": "O*, 10 in the cell, or 9.9 a nm²", "note": "Its own record lists doubts. ", "rev-vdW-DF2": 2.28, "r²SCAN+rVV10": 2.33, "optB88-vdW": 2.29, "RPBE": 2.69}], "agreement": {"margin": 0.05, "all methods but RPBE": {"on_each_member's_sign": {"agree": 2, "disagree": 0}, "on_each_pair's_order": {"agree": 1, "disagree": 0}}, "all methods": {"on_each_member's_sign": {"agree": 2, "disagree": 0}, "on_each_pair's_order": {"agree": 1, "disagree": 0}}, "r²SCAN+rVV10 against rev-vdW-DF2": {"on_each_member's_sign": {"agree": 2, "disagree": 0}, "on_each_pair's_order": {"agree": 1, "disagree": 0}, "mean_difference": 0.01, "mean_absolute_difference_as_percent_of_the_mean_size": 2.1, "mean_absolute_difference_in_changes_between_members_as_percent_of_their_mean_size": 10.8}, "optB88-vdW against rev-vdW-DF2": {"on_each_member's_sign": {"agree": 2, "disagree": 0}, "on_each_pair's_order": {"agree": 1, "disagree": 0}, "mean_difference": 0.025, "mean_absolute_difference_as_percent_of_the_mean_size": 1.3, "mean_absolute_difference_in_changes_between_members_as_percent_of_their_mean_size": 4.1}, "RPBE against rev-vdW-DF2": {"on_each_member's_sign": {"agree": 2, "disagree": 0}, "on_each_pair's_order": {"agree": 1, "disagree": 0}, "mean_difference": 0.42, "mean_absolute_difference_as_percent_of_the_mean_size": 22.0, "mean_absolute_difference_in_changes_between_members_as_percent_of_their_mean_size": 2.7}}}]}